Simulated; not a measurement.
{"step": "NH3* + F* → NH2* + HF*", "face": "Ni₂Al₃(10-11)", "about": "Part of a network of reactions for the thermal atomic layer deposition of Ni2Al3 on itself. The slab was cut from the crystal at rev-vdW-DF2's lattice (a = 4.023, c = 4.895 Å), and is 8.5 Å thick, with its lowest 56% of atoms held and Al outermost. In rev-vdW-DF2 it had the lowest surface energy of 27 endings of 9 low-index faces that aren't polar, each in its smallest cell, at chemical potentials midway between those of the film's equilibria with its two neighbouring solids. In rev-vdW-DF2's tests of this slab with Cl, CO and an adatom, a finer k-mesh than the energies' moved an energy of adsorption by up to 0.01 eV (0.9%), a wider cell (where the site was the same) by 0.01 eV (0.9%), and more held layers by 0.04 eV (2.9%), where the percentages are of those energies' mean size.", "method": "Plane-wave PAW DFT in our DFT code. rev-vdW-DF2 made the structures and vibrations, from starts that learned potentials proposed, and r²SCAN+rVV10, optB88-vdW and RPBE are single points on those structures. optB88-vdW is close kin to rev-vdW-DF2, so their agreement shows little, and RPBE has no dispersion, so it binds large fragments too weakly. A star marks what is adsorbed. Each fragment is alone in its cell on a clean face, where a film that grows is crowded and rough. Energies are electronic, with no zero-point energy unless they say so. The slab is Al60Ni30, with its lowest 50 atoms held, in a cell of 1.21 nm² by 25 Å, with a dipole correction. Its k-mesh is 2×2 shifted for structures and 3×3 for energies, which are extrapolated from a Gaussian smearing of 0.2 eV. Each energy had a search for lower electronic states. rev-vdW-DF2's also tested for a magnet, and the other methods have spin only where it found one. Wavenumbers are with the slab held still, so by the reduced mass the stretch of a bond to one of its atoms is too low, by up to about half where that atom is much the lighter. Reactants and products are each at their lowest found, and apart, from runs that aren't among those timed here. Atoms count as bonded within 1.22 times the sum of their covalent radii plus 0.1 Å, and hollows of different stacking aren't told apart.", "search": "The learned potential PET-MAD began 18 scans and 40 guesses with the bonds half made, and refined the lowest, which it also tried at 24 other places. Another learned potential climbed from 32 copies of the lowest tops. DFT tried 2 of the lowest paths, and a lower one may exist. Moves between sites and conformers are taken to be faster than the step. One calculator jumped between all these structures, which is the likely cause of any warning on its trajectory's energy.", "known_errors": ["Against 15 barriers of small molecules on Ru, Rh, Ir and NiAl, derived from measurements (three are those of functionals that match molecular beams, one of them RPBE), the mean absolute error was 0.41 eV (46% of the mean size) in rev-vdW-DF2, 0.50 (55%) in r²SCAN+rVV10, 0.35 (39%) in optB88-vdW and 0.16 (18%) in RPBE. On average rev-vdW-DF2 put the 7 from the gas 0.56 eV (77%) too low, the 5 splittings on the surface 0.29 eV (31%) too low and the 3 recombinations 0.28 eV (22%) too high. In rev-vdW-DF2, 29 differences between them of over 0.2 eV (0.87 on average) were 58% off, and 86% had the right sign. So rev-vdW-DF2 missed our pass mark (0.2 eV and 25%, with differences under 50% off and 85% right in sign). RPBE met it. Trends between faces are barely tested. No measured case had a halogen, a precursor or a large ligand, or was on Mo or a silicide.", "A random 162 steps were searched again on PET-MAD alone, about three times as hard and from another seed. In rev-vdW-DF2 its top was over 0.1 eV lower (about 14% of a typical barrier) in 24, and that much higher in 11. Only 10 of the lower ones were converged saddles that lead to the products, and those were at most 0.5 eV lower.", "As a test of the program alone, VASP made r²SCAN+rVV10 single points on the same structures for 1099 steps of smaller fragments without spin. Its barriers differed from our DFT code's by a mean 0.004 eV (0.6% of their mean size), and by at most 0.03."], "outcome": "The top is a saddle that was converged on DFT's forces, with a negative curvature along its mode. DFT relaxations from its two sides gave the structures before and after it. Those could stop at 0.05 eV/Å, so either may be a shelf and no true minimum.", "top_above_the_reactants_eV": {"rev-vdW-DF2": 1.49, "r²SCAN+rVV10": 1.57, "optB88-vdW": 1.53, "RPBE": 1.52, "range": "0.08 eV, 5% of their mean size (0.08 eV without RPBE)"}, "reaction_energy_eV": {"rev-vdW-DF2": 1.21, "r²SCAN+rVV10": 1.27, "optB88-vdW": 1.26, "RPBE": 1.2, "range": "0.07 eV, 6% of their mean size (0.06 eV without RPBE)", "signs": "agree"}, "rates": {"about": "By transition-state theory, at kT/h over the highest in free energy of the top and the two sides, with no tunnelling, diffusion or count of equivalent paths. Where two fragments meet, a constant is per site, and is to be multiplied by both coverages. The adsorbate's atoms vibrate harmonically on a rigid slab, with imaginary modes and those under 50 cm⁻¹ raised to that, which understates the entropy of what is loosely bound.", "°C": [200, 300, 400], "forward": {"rev-vdW-DF2_zero_point_change_to_the_top_eV": -0.07, "rev-vdW-DF2_prefactor_over_the_top_at_300_°C_per_s": "1.1e+12", "log10_rate_constant_per_s": {"rev-vdW-DF2": [-3.1, -0.4, 1.4], "r²SCAN+rVV10": [-3.9, -1.1, 0.9], "optB88-vdW": [-3.5, -0.8, 1.1], "RPBE": [-3.3, -0.6, 1.3], "range": [0.8, 0.7, 0.5], "range_without_RPBE": [0.8, 0.7, 0.5]}}, "backward": {"rev-vdW-DF2_zero_point_change_to_the_top_eV": 0.02, "rev-vdW-DF2_prefactor_over_the_top_at_300_°C_per_s": "2.5e+12", "log10_rate_constant_per_s": {"rev-vdW-DF2": [9.1, 9.7, 10.1], "r²SCAN+rVV10": [9.0, 9.6, 10.0], "optB88-vdW": [9.2, 9.8, 10.2], "RPBE": [8.8, 9.4, 9.9], "range": [0.4, 0.4, 0.3], "range_without_RPBE": [0.2, 0.2, 0.2]}}}, "in_rev-vdW-DF2": {"apart": {"NH3*": "N to 1 Al", "F*": "F to 2 Al", "HF*": "F to 1 Al", "NH2*": "N to 2 Al"}, "along_the_path": {"before": {"eV_against_the_top_on_the_structures_mesh": -1.68, "parting_N1–H4_Å": 1.03, "forming_H4–F5_Å": 2.24, "bonded": "N to 1 Al; F to 1 Al"}, "top": {"eV_against_the_top_on_the_structures_mesh": 0.0, "parting_N1–H4_Å": 1.92, "forming_H4–F5_Å": 0.97, "bonded": "N to 2 Al; F to 1 Al"}, "after": {"eV_against_the_top_on_the_structures_mesh": -0.24, "parting_N1–H4_Å": 3.33, "forming_H4–F5_Å": 0.98, "bonded": "N to 2 Al; F to 1 Al"}}, "at_the_top": {"bonds_to_the_slab_Å": {"N1–Al(s)": [2.06, 2.15], "F5–Al(s)": [2.23]}, "own_bonds_Å": {"N1–H2": 1.03, "N1–H3": 1.03, "H4–F5": 0.97}, "bader_charge_e": -0.98, "bader_charges_e": {"N1": -1.54, "H2": 0.34, "H3": 0.35, "H4": 0.67, "F5": -0.81}, "work_function_eV": {"clean": 3.87, "with_it": 3.55}, "largest_move_of_a_slab_atom_Å": 0.39, "wavenumbers_cm-1": "69i 105 119 176 221 347 475 540 729 858 926 1491 3104 3273 3360", "structure_Å": "N1 0.00 0.00 1.73; H2 -0.17 -0.81 2.34; H3 -0.14 0.84 2.31; H4 1.54 -1.08 2.10; F5 2.03 -1.92 2.12; Al(s) -1.30 -0.31 0.16; Al(s) 1.33 0.47 0.11; Al(s) 1.90 -2.58 0.00"}}, "notes_on_the_results": {"doubts": ["The minimum just before the top, with the reactants side by side, lies 0.19 eV below them apart, so the barrier from there is that much higher."]}, "run_times": ["a search for a fragment's poses with the learned potential PET-MAD (94 atoms): 107 s on 16 vCPUs (AMD EPYC).", "a search for a step's saddles with the learned potential PET-MAD (95 atoms): 1,602 s on 16 vCPUs (Intel Xeon).", "rev-vdW-DF2 search for a saddle and its ends in our DFT code, with the learned potential PET-MAD choosing the steps (95 atoms): 694 s on 16 vCPUs (AMD EPYC).", "rev-vdW-DF2 relaxation of a slab in our DFT code (90 atoms): 31 s on 16 vCPUs (AMD EPYC).", "rev-vdW-DF2 single point on a slab in our DFT code, with a search for lower electronic states, 3 runs (90 to 95 atoms): 43 to 650 s each on 16 vCPUs (Intel Xeon).", "r²SCAN+rVV10 single point on a slab in our DFT code, with a search for lower electronic states, 2 runs (90 to 95 atoms): 135 to 204 s each on 16 vCPUs (AMD EPYC, Intel Xeon).", "optB88-vdW single point on a slab in our DFT code, with a search for lower electronic states, 2 runs (90 to 95 atoms): 32 to 37 s each on 16 vCPUs (AMD EPYC).", "RPBE single point on a slab in our DFT code, with a search for lower electronic states, 2 runs (90 to 95 atoms): 42 to 51 s each on 16 vCPUs (AMD EPYC).", "searches for saddles and their ends with a learned potential, and not DFT (95 atoms): 8 s on one shared H100.", "rev-vdW-DF2 force constants of an adsorbate by finite differences in our DFT code (95 atoms): 531 s on 16 vCPUs (AMD EPYC)."]}